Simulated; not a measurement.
{"formula": "Sc4PtIn3", "space_group": "P4/mmm", "property": "relaxed structure and formation energy", "method": {"name": "r²SCAN", "program": "dft", "known_error": "On alloys and other crystals with few anions or none in our tests, it missed measured formation enthalpies by 0.05 eV per atom and volumes by 1.5% on average. Its competing phases and elements may have used any of our builds. Put on one zero, their energies agreed within 0.13 meV per atom in nine of ten, but about one magnetic run in fifty ended in another state."}, "notes": ["A learned potential took the relaxation's first steps, and DFT finished it. No distortion of lower symmetry was looked for, except any that an order of spins or orbitals brings, so the crystal may be unstable against one.", "The values with spin–orbit coupling rest on a further run, with no atom moved and the spins started along c. All the others leave it out.", "The hull is built from a list of measured and predicted phases of these elements, in the same method. Most of those were relaxed by a learned potential and then loosely by DFT, which in a few left the potential's cell as it was.", "In our tests the cohesive energies of 22 transition metals missed by 0.4 eV per atom on average, and a compound carries its elements' errors in proportion.", "The states at the Fermi level are averaged over about 0.1 eV.", "A label such as Sc1 counts that element's sites, in the structure's order.", "The formation energy is relative to hcp Sc (ferromagnetic in r²SCAN, unlike the real metal; the moments lower that metal by about 40 meV per Sc atom), fcc Pt and tetragonal In.", "Our list of phases has no other structure of this formula, so none was compared.", "r²SCAN can give a metal moments that are too large, or that the real one lacks, and can choose the wrong order."], "caution": "Some of these results are doubtful; see the notes after them.", "structure": {"cell": {"a": 3.254, "c": 16.111}, "sites": [["Sc", "2g", 0, 0, 0.101], ["Sc", "2g", 0, 0, 0.3671], ["Pt", "1c", 0.5, 0.5, 0], ["In", "1d", 0.5, 0.5, 0.5], ["In", "2h", 0.5, 0.5, 0.2358]], "relaxed_in": "r²SCAN", "before_relaxation": {"source": "a calculated one from the Alexandria database", "space_group": "P4/mmm", "cell": {"a": 3.267, "c": 16.049}, "sites": [["Sc", "2g", 0, 0, 0.104], ["Sc", "2g", 0, 0, 0.3684], ["Pt", "1c", 0.5, 0.5, 0], ["In", "1d", 0.5, 0.5, 0.5], ["In", "2h", 0.5, 0.5, 0.2373]]}}, "values": {"formation_energy_eV_per_atom": -0.733, "energy_above_hull_meV_per_atom": 42, "cohesive_energy_eV_per_atom": 4.36, "band_gap_eV": 0.0, "states_at_fermi_level_per_eV_per_atom": 0.65, "unenhanced_sommerfeld_coefficient_mJ_per_K2_per_mol_of_atoms": 1.53, "density_g_per_cm3": 7.0, "volume_Å3_per_atom": 21.32, "magnetic_order": "antiferromagnetic", "kind_of_order_is_decided_in_this_method": false, "net_moment_μB_per_formula_unit": 0.0, "formation_energy_with_spin_orbit_eV_per_atom": -0.73, "band_gap_with_spin_orbit_eV": 0.0, "states_at_fermi_level_with_spin_orbit_per_eV_per_atom": 0.65, "dimensions_of_bonding": 3, "is_polar": false, "nearest_neighbours_Å": {"Sc–Pt": 2.82, "Sc–In": 3.13}, "neighbours": {"Sc1": "4 Pt at 2.82 Å, 4 In at 3.16 Å and 5 Sc at 3.25 Å", "Sc2": "8 In (4 at 3.13 and 4 at 3.14 Å) and 4 Sc at 3.25 Å [cuboctahedron]", "Pt": "8 Sc at 2.82 Å and 4 Pt at 3.25 Å", "In1": "8 Sc at 3.14 Å and 4 In at 3.25 Å [cuboctahedron]", "In2": "8 Sc (4 at 3.13 and 4 at 3.16 Å) and 4 In at 3.25 Å [cuboctahedron]"}, "shortest_distances_of_other_pairs_Å": {"Pt–In": 3.8}, "lowest_mixture_of_other_formulas": [{"formula": "Sc11Pt4In9", "space_group": "Cmmm", "share_of_atoms": 0.667, "formation_energy_eV_per_atom": -0.869, "structure_is_from": "Alexandria"}, {"formula": "ScIn", "space_group": "P4/mmm", "share_of_atoms": 0.167, "formation_energy_eV_per_atom": -0.556, "structure_is_from": "the Materials Project"}, {"formula": "Sc8PtIn3", "space_group": "P6_3mc", "share_of_atoms": 0.167, "formation_energy_eV_per_atom": -0.623, "structure_is_by_analogy": true}], "energy_above_that_mixture_meV_per_atom": 42}, "notes_on_the_results": {"notes": ["The magnetic order is undecided, since the lowest states are too close to rank with confidence."]}, "run_times": {"relaxation_and_ground_state": ["The learned potential PET-MAD, first guess at the structure, which DFT may not use (8 atoms): 12 s on 4 vCPUs (AMD EPYC).", "r²SCAN single point, 7 runs: from 10 s (8 atoms, 256 k-points, light settings) to 33 s (8 atoms, 484 k-points, spin-polarised) on 4 vCPUs (AMD EPYC), summing to 2.4 min.", "r²SCAN single point, 6 runs (spin-polarised): from 12 s (16 atoms, 128 k-points, light settings) to 29 s (32 atoms, 64 k-points, light settings) on 16 vCPUs (AMD EPYC), summing to 99 s.", "r²SCAN relaxation, 3 runs (spin-polarised): from 13 s (8 atoms, 256 k-points, 5 steps) to 25 s (16 atoms, 242 k-points, 5 steps) on 16 vCPUs (AMD EPYC), summing to 53 s.", "r²SCAN single point, 4 runs (16 atoms, 128 k-points, spin-polarised, light settings): 43 to 52 s each on 4 vCPUs (AMD EPYC), summing to 3.0 min.", "r²SCAN single point with band energies (16 atoms, 242 k-points, bands at 108 k-points, spin-polarised): 31 s on 16 vCPUs (AMD EPYC).", "r²SCAN single point with density of states (16 atoms, 81 k-points, 648-point k-mesh for the density of states, spin-polarised): 27 s on 16 vCPUs (AMD EPYC).", "r²SCAN+SOC single point with density of states (16 atoms, 81 k-points, 648-point k-mesh for the density of states): 82 s on 16 vCPUs (AMD EPYC).", "Together these used 1.7 vCPU-hours."]}}